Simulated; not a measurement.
{"formula": "SrPt", "space_group": "Pnma", "property": "plasma frequency and Fermi velocity", "method": {"name": "r²SCAN", "program": "The DFT code and BoltzTraP2 26.3.1", "known_error": "In our tests on 28 metals, its plasma frequencies missed the measured ones by 13% in the median and were mostly too high, most of all in the magnets Fe and FeSn, at 1.7 and 2.6 times the measured."}, "notes": ["BoltzTraP2 interpolated the bands from 432 irreducible k-points. The sums over the Fermi surface are at 300 K, without spin–orbit coupling. The plasma frequency is Drude's, unscreened. All electrons are taken to have one mean free path λ, which isn't calculated. Correlations that make electrons heavier are left out."], "caution": "Some of these results are doubtful; see the notes after them.", "structure": {"cell": {"a": 7.938, "b": 4.492, "c": 5.929}, "sites": [["Sr", "4c", 0.1808, 0.25, 0.1257], ["Pt", "4c", 0.0364, 0.25, 0.6246]], "relaxed_in": "r²SCAN", "starting_structure": "a calculated one from the Alexandria database"}, "values": {"plasma_frequency_eV": 0.79, "rms_fermi_velocity_1e5_m_per_s": 2.81, "resistivity_times_mean_free_path_1e-16_ohm_m2": 263, "lowest_plasma_frequency_eV": 0.76, "highest_plasma_frequency_eV": 0.81, "resistivity_times_mean_free_path_along_best_axis_1e-16_ohm_m2": 208, "resistivity_times_mean_free_path_along_worst_axis_1e-16_ohm_m2": 305}, "ground_state": {"method": "r²SCAN", "program": "dft", "energy_above_hull_meV_per_atom": 41, "magnetic_order": "none"}, "notes_on_the_results": {"notes": ["The plasma frequency is 0.81 eV along a, 0.80 along c and 0.76 along b, with a root mean square of 0.79. On their own k-mesh, these sums have 0.079 states per eV and atom at the Fermi level.", "The resistivity times λ is 208 × 10⁻¹⁶ Ω m² along b, 298 along c and 305 along a, with a harmonic mean of 263.", "In this method it has few carriers, whose number rests on a slight overlap of the bands, so these figures are only rough.", "The remaining notes are on the crystal's structure and ground state.", "The crystal lies 41 meV per atom above another structure of this formula, one built by analogy with a form of BaPt, in space group P6_3/mmc.", "The ground state's bands, in r²SCAN, touch or overlap only slightly, and that functional can close a real gap."]}, "run_times": {"this_property": ["r²SCAN single point with band energies (8 atoms, 210 k-points, bands at 75 k-points): 27 s on 4 vCPUs (Intel Xeon).", "r²SCAN single point with band energies, 4 runs (8 atoms, 210 k-points): from 9 s (bands at 180 k-points) to 16 s (bands at 320 k-points) on 16 vCPUs (Intel Xeon), summing to 55 s.", "BoltzTraP2, band interpolation and Boltzmann transport, 3 runs (8 atoms, 4 bands): from 3 s (75 irreducible k-points) to 3 s (432 irreducible k-points) on 4 vCPUs (AMD EPYC), summing to 9 s.", "Together these used 17 vCPU-minutes."]}}